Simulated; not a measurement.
{"formula": "MnPaNSe2", "space_group": "P4/nmm", "property": "altermagnetism and spin splitting", "method": {"name": "r²SCAN", "program": "dft", "known_error": "Its classing of a given order agreed with a second analysis for all 137 antiferromagnets in our tests, so it is as sure as the calculated order and structure."}, "notes": ["In the calculated order, spins are opposed in all of the Mn–Mn pairs at 3.66 Å and in none at 3.82 Å. The real crystal's pattern can be another.", "The values leave out spin–orbit coupling.", "The remaining notes are on the crystal's structure and ground state.", "Few compounds of Pa have been made, so a missing competing phase is likelier than usual.", "DFT can miss strong correlation in the 5f bands of protactinium, so the real states at the Fermi level may be quite different.", "r²SCAN can give a metal moments that are too large, or that the real one lacks, and can choose the wrong order."], "structure": {"origin_choice": 2, "cell": {"a": 3.823, "c": 13.249}, "sites": [["Mn", "2c", 0.25, 0.25, 0.4069], ["Pa", "2c", 0.25, 0.25, 0.9068], ["N", "2a", 0.75, 0.25, 0], ["Se", "2c", 0.25, 0.25, 0.2008], ["Se", "2c", 0.25, 0.25, 0.6055]], "relaxed_in": "r²SCAN", "starting_structure": "a calculated one from the Alexandria database"}, "values": {"is_altermagnet": false, "largest_spin_moment_within_a_sphere_μB": 4.35}, "ground_state": {"method": "r²SCAN", "program": "dft", "energy_above_hull_meV_per_atom": 30, "magnetic_order": "antiferromagnetic"}, "notes_on_the_results": {"notes": ["It isn't an altermagnet, since a translation takes one spin's atoms to the other's, which makes the two spins' bands the same at every k-point. None of the orders that were searched is one."]}}